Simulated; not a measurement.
{"formula": "Ra2LuCmO6", "space_group": "Fm-3m", "property": "relaxed structure and formation energy", "method": {"name": "r²SCAN", "program": "dft", "known_error": "On compounds of Pa to Cm in our tests, with or without rVV10, it missed over 50 measured formation enthalpies by 0.07 to 0.08 eV per atom and 147 volumes by 2.2% on average."}, "notes": ["DFT took every step of the relaxation. No distortion of lower symmetry was looked for, except any that an order of spins or orbitals brings, so the crystal may be unstable against one.", "The values with spin–orbit coupling rest on a further run, with no atom moved and the spins started along c. All the others leave it out. With Pa to Cm we haven't tested the coupling's effect on the formation energy against measurement, and it can differ much between functionals and between programs.", "The hull is built from a list of measured and predicted phases of these elements, in the same method. Most of those were relaxed by a learned potential and then loosely by DFT, which in a few left the potential's cell as it was.", "In our tests the cohesive energies of Th to Cm missed by up to 1 eV per atom.", "The density takes Cm's mass number as 247.", "The states at the Fermi level are averaged over about 0.1 eV.", "Our list of phases has no other structure of this formula, so none was compared.", "Nearly all the compounds of Cm and Ra from which the hull is built are copies of like elements' compounds, so a missing competing phase is likelier than usual.", "A partly filled 5f shell has several states in r²SCAN, and a calculation can end in one that is up to 0.1 eV per atom above the lowest, with another gap and another ranking of the magnetic orders.", "The moments on curium are the spins alone, without the orbital moment, which opposes the spin and is usually as large or larger. The real moments on curium, and their order, may be quite different, or they may vanish.", "Radium and curium have no stable isotopes, so this crystal is radioactive.", "r²SCAN can choose the wrong magnetic order in a metal."], "caution": "Some of these results are doubtful; see the notes after them.", "values": {"formation_energy_eV_per_atom": -3.036, "energy_above_hull_meV_per_atom": 0, "cohesive_energy_eV_per_atom": 5.84, "band_gap_eV": 0.0, "states_at_fermi_level_per_eV_per_atom": 0.32, "unenhanced_sommerfeld_coefficient_mJ_per_K2_per_mol_of_atoms": 0.76, "density_g_per_cm3": 9.76, "volume_Å3_per_atom": 16.51, "magnetic_order": "ferromagnetic", "kind_of_order_is_decided_in_this_method": true, "net_moment_μB_per_formula_unit": 5.0, "formation_energy_with_spin_orbit_eV_per_atom": -3.077, "band_gap_with_spin_orbit_eV": 0.0, "states_at_fermi_level_with_spin_orbit_per_eV_per_atom": 0.3, "dimensions_of_bonding": 3, "is_polar": false, "nearest_neighbours_Å": {"Cm–O": 2.17, "Lu–O": 2.19, "Ra–O": 3.08}, "neighbours": {"Ra": "12 O at 3.08 Å [RaO₁₂ cuboctahedron]", "Lu": "6 O at 2.19 Å [LuO₆ octahedron]", "Cm": "6 O at 2.17 Å [CmO₆ octahedron]", "O": "1 Cm at 2.17 Å, 1 Lu at 2.19 Å and 4 Ra at 3.08 Å"}, "shortest_distances_of_other_pairs_Å": {"Ra–Lu": 3.77, "Ra–Cm": 3.77}, "lowest_mixture_of_other_formulas": [{"formula": "RaCmO3", "space_group": "Imma", "share_of_atoms": 0.5, "formation_energy_eV_per_atom": -3.003, "structure_is_by_analogy": true}, {"formula": "Ra3Lu4O9", "space_group": "R-3", "share_of_atoms": 0.267, "formation_energy_eV_per_atom": -3.423, "structure_is_by_analogy": true}, {"formula": "RaO2", "space_group": "I4/mmm", "share_of_atoms": 0.15, "formation_energy_eV_per_atom": -1.966, "structure_is_by_analogy": true}, {"formula": "Lu2O3", "space_group": "Ia-3", "share_of_atoms": 0.083, "formation_energy_eV_per_atom": -3.86, "structure_is_from": "the Materials Project"}], "energy_above_that_mixture_meV_per_atom": -6}, "structure": {"cell": {"a": 8.708}, "sites": [["Ra", "8c", 0.25, 0.25, 0.25], ["Lu", "4a", 0, 0, 0], ["Cm", "4b", 0.5, 0.5, 0.5], ["O", "24e", 0.2513, 0, 0]], "relaxed_in": "r²SCAN", "before_relaxation": {"source": "a guess, made by putting other elements into another crystal's structure, with its cell estimated from like compounds, by learned potentials and a fit to DFT's volumes", "space_group": "Fm-3m", "cell": {"a": 8.669}, "sites": [["Ra", "8c", 0.25, 0.25, 0.25], ["Lu", "4a", 0, 0, 0], ["Cm", "4b", 0.5, 0.5, 0.5], ["O", "24e", 0.2532, 0, 0]]}}, "notes_on_the_results": {"notes": ["Through its 12 O, Ra shares faces with 6 Ra, 4 Lu and 4 Cm, and corners with 12 Ra. Through its 6 O, Lu shares faces with 8 Ra, and corners with 6 Cm. Through its 6 O, Cm shares faces with 8 Ra, and corners with 6 Lu.", "The formation energy is relative to bcc Ra, hcp Lu (ferromagnetic in r²SCAN, unlike the real metal; the moments lower that metal by about 25 meV per Lu atom), antiferromagnetic distorted double hcp Cm and O₂ molecules.", "The relaxed crystal is itself among the listed phases, one built by analogy with a form of Ba₂LuUO₆.", "r²SCAN puts the filled 5f levels of curium too high and the empty ones too low, which can close a gap, and then makes its magnetic order unreliable. Such salts are usually insulators, so the real crystal may well have a gap."]}, "run_times": {"relaxation_and_ground_state": ["r²SCAN single point, 10 runs (10 atoms, spin-polarised): from 12 s (5×5×5 k-mesh, light settings) to 38 s (8×8×8 k-mesh) on 4 vCPUs, summing to 3.3 min.", "r²SCAN single point, 5 runs (spin-polarised): from 16 s (20 atoms, 108 k-points, light settings) to 37 s (40 atoms, 64 k-points, light settings) on 16 vCPUs (Intel Xeon), summing to 2.0 min.", "r²SCAN relaxation, 2 runs (spin-polarised): 32 s (10 atoms, 6×6×6 k-mesh, 5 steps) and 1.9 min (20 atoms, 256 k-points, 6 steps) on 16 vCPUs (Intel Xeon).", "r²SCAN single point with band energies (10 atoms, 8×8×8 k-mesh, bands at 68 k-points, spin-polarised): 24 s on 16 vCPUs (Intel Xeon).", "r²SCAN single point with band energies (10 atoms, 8×8×8 k-mesh, bands at 23 k-points, spin-polarised): 47 s on 4 vCPUs (Intel Xeon).", "r²SCAN single point with density of states (10 atoms, 5×5×5 k-mesh, 10×10×10 k-mesh for the density of states, spin-polarised): 33 s on 4 vCPUs (Intel Xeon).", "r²SCAN+SOC single point with density of states (10 atoms, 5×5×5 k-mesh, 10×10×10 k-mesh for the density of states): 2.0 min on 16 vCPUs (Intel Xeon).", "Together these used 2.2 vCPU-hours."]}}